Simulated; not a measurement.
{"formula": "ZrNb4Mn5", "space_group": "P4/mmm", "property": "Bader charges", "method": {"name": "r²SCAN, with Bader's analysis of the density", "program": "our DFT code", "known_error": "In our tests on over 100 crystals, our DFT code's and VASP's mean charges of an element differed by 0.01 e in the median, and by about 0.3 e at most, in perchlorates, where our DFT code's match a calculation with all the electrons."}, "notes": ["Sites are numbered by element in the order of the structure's list, and are given only where an element's atoms differ by 0.05 e or more.", "A Bader charge is not an oxidation state: in a salt it's usually smaller, and in an alloy it also counts how the atoms share the space.", "Our own script averages the atoms' charges, and gives any maximum of the density on a bond between two like atoms of a non-metal or metalloid to those atoms.", "Electrons between the atoms, as in an electride, count as an atom's unless the density has a maximum there.", "The remaining notes are on the crystal's structure and ground state.", "r²SCAN can give a metal moments that are too large, or that the real one lacks, and can choose the wrong order.", "r²SCAN's large moments on Mn made several metals' volumes over 5% too large in our tests."], "caution": "The crystal's structure or ground state is in some doubt; see the notes after the results.", "structure": {"cell": {"a": 3.065, "c": 16.426}, "sites": [["Zr", "1a", 0, 0, 0], ["Nb", "2g", 0, 0, 0.2223], ["Nb", "2g", 0, 0, 0.4076], ["Mn", "1d", 0.5, 0.5, 0.5], ["Mn", "2h", 0.5, 0.5, 0.1215], ["Mn", "2h", 0.5, 0.5, 0.3137]], "relaxed_in": "r²SCAN", "starting_structure": "a calculated one from the Alexandria database"}, "values": {"mean_charges_e": {"Zr": 0.88, "Nb": 0.63, "Mn": -0.68}, "charges_of_unlike_sites_e": {"Nb1": 0.53, "Nb2": 0.73, "Mn1": -0.75, "Mn2": -0.6, "Mn3": -0.73}, "mean_basin_volumes_Å3": {"Zr": 17.1, "Nb": 15.0, "Mn": 15.5}}, "ground_state": {"method": "r²SCAN", "program": "our DFT code", "energy_above_hull_meV_per_atom": 108, "magnetic_order": "ferrimagnetic", "kind_of_order_is_decided_in_this_method": false}, "notes_on_the_results": {"notes": ["The remaining notes are on the crystal's structure and ground state.", "The magnetic order is undecided, since the lowest states are too close to rank with confidence."]}, "run_times": {"this_property": ["Our DFT code, r²SCAN single point with Bader charges (10 atoms, 576 k-points, spin-polarised): 1.8 min on 4 vCPUs (Intel Xeon)."]}}